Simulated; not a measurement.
{"material": "amorphous SiZnO₃ on 4H-SiC", "family": "amorphous insulators on GaN and silicon carbide", "design": {"channel": "4H-SiC", "host": "Si", "guest": "Zn", "share": 0.5, "nitrogen": 0}, "what": "one periodic stack of amorphous SiZnO₃ and 4H-SiC(0001), with two interfaces", "formula": "Zn23C120H24O81Si143", "method": "Quenched from the melt with the learned potential PET-MAD, and partly relaxed in r²SCAN with the channel's inner planes held. The barriers use this stack's line-up, HSE06 edges for the channel, and dielectric-dependent PBE0 edges for the vibrating glass. The channel is two mirrored halves, whose backs are capped with hydrogen and face each other across a gap.", "check_against_measurements": {"summary": "Barriers for holes were compared with 18 photoemission values from three groups, mostly of simple oxides on GaN. A change of insulator within one group's values was 0.63 eV off, against 1.03 eV for predicting no change, but among the metal oxides alone it was hardly better than predicting no change. Barriers for electrons failed the same check (1.6 eV off, no better than no change), and oxynitrides, the interface's own dipole and the other properties are unchecked.", "properties": {"barrier for holes": {"bar": "missed, with an error in a change of 0.63 eV, where 0.5 was allowed and predicting no change gives 1.03", "least_change_taken_as_resolved": "0.65 eV"}}, "failed": {"barrier for electrons": "an error in a change of 1.63 eV, against a bar of 0.50 and 1.60 for predicting no change"}}, "known_limit": "Against 12 measured cases on GaN and SiC, ten of this method's conduction edges were within about 0.8 eV, as often high as low. MgO's was about 3 eV too low, and that of an oxide of Al and Ti 1.5 eV too high. So a change in the barrier for electrons between insulators was no better than predicting none.", "caveats": ["By our own rule, a cell is partly crystallised if its cations' strongest Bragg peak is over half a perfect crystal's. Glassy ones have 0.15 to 0.4 of it, and some lie between.", "The hybrid's gaps of these glasses can miss those of real films by about 2 eV either way. Silica's is 9.9 eV against a measured 8.9 (Afanas'ev and Stesmans, 2000), and MgO's barriers on GaN are 2.3 eV for holes and 0.1 for electrons, against a measured 1.2 and 2.8 (Supardan and colleagues, 2019)."], "against_photoemission": "This very pair wasn't compared. In the check's SiO₂ on 4H-SiC, the insulator's conduction edge over the channel's valence edge is 0.13 eV above one group's measured value, and the barrier for holes is 0.88 eV above one group's measured value. This design may miss by another amount.", "quench_ps": 14.4, "partly_crystallised": false, "strongest_bragg_peak_of_the_cations": 0.252, "barriers_ev": {"electrons": 0.635, "holes": 2.634}, "r2scan_gap_at_one_k_point_ev": 2.573, "largest_force_left_ev_angstrom": 0.078, "structure_from_learned_potential": {"lattice_angstrom": [[9.228, 5.328, 0.0], [-9.228, 5.328, 0.0], [0.0, 0.0, 46.956]], "sites_fractional": [["Si", 0.0002, 0.4986, 0.5825], ["Si", 0.1628, 0.8347, 0.5842], ["Si", 0.9998, 0.9986, 0.5828], ["Si", 0.1657, 0.3328, 0.5828], ["Si", 0.3351, 0.6682, 0.5829], ["Si", 0.3364, 0.168, 0.5845], ["Si", 0.4996, 0.5046, 0.5843], ["Si", 0.666, 0.8339, 0.5815], ["Si", 0.5008, 0.9991, 0.5843], ["Si", 0.6661, 0.3326, 0.5854], ["Si", 0.8291, 0.6633, 0.5838], ["Si", 0.8342, 0.1699, 0.5829], ["C", 0.167, 0.669, 0.5714], ["C", 0.3324, 0.9998, 0.5711], ["C", 0.1681, 0.1666, 0.5708], ["C", 0.3319, 0.4992, 0.5701], ["C", 0.4997, 0.8336, 0.569], ["C", 0.5006, 0.3367, 0.5716], ["C", 0.666, 0.6665, 0.5696], ["C", 0.8341, 0.0019, 0.5706], ["C", 0.6668, 0.1674, 0.5704], ["C", 0.8331, 0.4992, 0.5706], ["C", 0.9965, 0.8309, 0.5698], ["C", 0.0006, 0.3331, 0.5688], ["Si", 0.1669, 0.6675, 0.5303], ["Si", 0.3331, 0.0, 0.5305], ["Si", 0.1673, 0.1667, 0.5302], ["Si", 0.3332, 0.4997, 0.5299], ["Si", 0.4997, 0.8335, 0.5296], ["Si", 0.5001, 0.334, 0.5307], ["Si", 0.6663, 0.6661, 0.5297], ["Si", 0.8334, 0.0005, 0.5299], ["Si", 0.6667, 0.167, 0.5303], ["Si", 0.8329, 0.4995, 0.5303], ["Si", 0.9992, 0.8326, 0.5299], ["Si", 0.9999, 0.3332, 0.5293], ["C", 0.1667, 0.5, 0.5167], ["C", 0.3333, 0.8333, 0.5167], ["C", 0.1667, 1.0, 0.5167], ["C", 0.3333, 0.3333, 0.5167], ["C", 0.5, 0.6667, 0.5167], ["C", 0.5, 0.1667, 0.5167], ["C", 0.6667, 0.5, 0.5167], ["C", 0.8333, 0.8333, 0.5167], ["C", 0.6667, 1.0, 0.5167], ["C", 0.8333, 0.3333, 0.5167], ["C", 0.0, 0.6667, 0.5167], ["C", 0.0, 0.1667, 0.5167], ["Si", 0.1667, 0.5, 0.4764], ["Si", 0.3333, 0.8333, 0.4764], ["Si", 0.1667, 1.0, 0.4764], ["Si", 0.3333, 0.3333, 0.4764], ["Si", 0.5, 0.6667, 0.4764], ["Si", 0.5, 0.1667, 0.4764], ["Si", 0.6667, 0.5, 0.4764], ["Si", 0.8333, 0.8333, 0.4764], ["Si", 0.6667, 1.0, 0.4764], ["Si", 0.8333, 0.3333, 0.4764], ["Si", 0.0, 0.6667, 0.4764], ["Si", 0.0, 0.1667, 0.4764], ["C", 0.1667, 0.6667, 0.4629], ["C", 0.3333, 0.0, 0.4629], ["C", 0.1667, 0.1667, 0.4629], ["C", 0.3333, 0.5, 0.4629], ["C", 0.5, 0.8333, 0.4629], ["C", 0.5, 0.3333, 0.4629], ["C", 0.6667, 0.6667, 0.4629], ["C", 0.8333, 0.0, 0.4629], ["C", 0.6667, 0.1667, 0.4629], ["C", 0.8333, 0.5, 0.4629], ["C", 0.0, 0.8333, 0.4629], ["C", 0.0, 0.3333, 0.4629], ["Si", 0.1667, 0.6667, 0.4227], ["Si", 0.3333, 0.0, 0.4227], ["Si", 0.1667, 0.1667, 0.4227], ["Si", 0.3333, 0.5, 0.4227], ["Si", 0.5, 0.8333, 0.4227], ["Si", 0.5, 0.3333, 0.4227], ["Si", 0.6667, 0.6667, 0.4227], ["Si", 0.8333, 0.0, 0.4227], ["Si", 0.6667, 0.1667, 0.4227], ["Si", 0.8333, 0.5, 0.4227], ["Si", 0.0, 0.8333, 0.4227], ["Si", 0.0, 0.3333, 0.4227], ["C", 1.0, 0.5, 0.4095], ["C", 0.1667, 0.8333, 0.4095], ["C", 0.0, 0.0, 0.4095], ["C", 0.1667, 0.3333, 0.4095], ["C", 0.3333, 0.6667, 0.4095], ["C", 0.3333, 0.1667, 0.4095], ["C", 0.5, 0.5, 0.4095], ["C", 0.6667, 0.8333, 0.4095], ["C", 0.5, 1.0, 0.4095], ["C", 0.6667, 0.3333, 0.4095], ["C", 0.8333, 0.6667, 0.4095], ["C", 0.8333, 0.1667, 0.4095], ["Si", 1.0, 0.5, 0.3691], ["Si", 0.1667, 0.8333, 0.3691], ["Si", 0.0, 0.0, 0.3691], ["Si", 0.1667, 0.3333, 0.3691], ["Si", 0.3333, 0.6667, 0.3691], ["Si", 0.3333, 0.1667, 0.3691], ["Si", 0.5, 0.5, 0.3691], ["Si", 0.6667, 0.8333, 0.3691], ["Si", 0.5, 1.0, 0.3691], ["Si", 0.6667, 0.3333, 0.3691], ["Si", 0.8333, 0.6667, 0.3691], ["Si", 0.8333, 0.1667, 0.3691], ["C", 0.1667, 0.6667, 0.3557], ["C", 0.3333, 0.0, 0.3557], ["C", 0.1667, 0.1667, 0.3557], ["C", 0.3333, 0.5, 0.3557], ["C", 0.5, 0.8333, 0.3557], ["C", 0.5, 0.3333, 0.3557], ["C", 0.6667, 0.6667, 0.3557], ["C", 0.8333, 0.0, 0.3557], ["C", 0.6667, 0.1667, 0.3557], ["C", 0.8333, 0.5, 0.3557], ["C", 0.0, 0.8333, 0.3557], ["C", 0.0, 0.3333, 0.3557], ["H", 0.1667, 0.6667, 0.3329], ["H", 0.3333, 0.0, 0.3329], ["H", 0.1667, 0.1667, 0.3329], ["H", 0.3333, 0.5, 0.3329], ["H", 0.5, 0.8333, 0.3329], ["H", 0.5, 0.3333, 0.3329], ["H", 0.6667, 0.6667, 0.3329], ["H", 0.8333, 0.0, 0.3329], ["H", 0.6667, 0.1667, 0.3329], ["H", 0.8333, 0.5, 0.3329], ["H", 0.0, 0.8333, 0.3329], ["H", 0.0, 0.3333, 0.3329], ["Si", 0.9996, 0.5009, 0.9999], ["Si", 0.1674, 0.8421, 0.9993], ["Si", 0.0014, 0.0069, 0.9967], ["Si", 0.1645, 0.3356, 0.0007], ["Si", 0.3318, 0.6717, 0.999], ["Si", 0.3338, 0.1723, 0.001], ["Si", 0.5005, 0.503, 0.0009], ["Si", 0.6655, 0.8365, 0.0001], ["Si", 0.5024, 0.0044, 0.9987], ["Si", 0.663, 0.3355, 0.0009], ["Si", 0.8359, 0.672, 0.0001], ["Si", 0.8326, 0.1716, 0.0017], ["C", 0.1649, 0.6711, 0.0123], ["C", 0.3354, 0.005, 0.0129], ["C", 0.1659, 0.1694, 0.013], ["C", 0.3329, 0.5041, 0.0125], ["C", 0.4986, 0.8358, 0.0131], ["C", 0.4994, 0.3371, 0.015], ["C", 0.6672, 0.6699, 0.0132], ["C", 0.8338, 0.0034, 0.0125], ["C", 0.6661, 0.1704, 0.0137], ["C", 0.8332, 0.5023, 0.0127], ["C", 0.0004, 0.8401, 0.0127], ["C", 0.0002, 0.3367, 0.0148], ["Si", 0.1664, 0.6676, 0.0531], ["Si", 0.3338, 0.0007, 0.0533], ["Si", 0.166, 0.1665, 0.0534], ["Si", 0.3332, 0.5008, 0.0534], ["Si", 0.4995, 0.8337, 0.0533], ["Si", 0.4998, 0.3337, 0.0543], ["Si", 0.6668, 0.6673, 0.0536], ["Si", 0.8339, 0.0004, 0.0532], ["Si", 0.6662, 0.1671, 0.0538], ["Si", 0.8335, 0.5003, 0.0534], ["Si", 0.0003, 0.8351, 0.0531], ["Si", 0.0001, 0.3339, 0.0542], ["C", 0.1667, 0.5, 0.0669], ["C", 0.3333, 0.8333, 0.0669], ["C", 0.1667, 1.0, 0.0669], ["C", 0.3333, 0.3333, 0.0669], ["C", 0.5, 0.6667, 0.0669], ["C", 0.5, 0.1667, 0.0669], ["C", 0.6667, 0.5, 0.0669], ["C", 0.8333, 0.8333, 0.0669], ["C", 0.6667, 1.0, 0.0669], ["C", 0.8333, 0.3333, 0.0669], ["C", 0.0, 0.6667, 0.0669], ["C", 0.0, 0.1667, 0.0669], ["Si", 0.1667, 0.5, 0.1072], ["Si", 0.3333, 0.8333, 0.1072], ["Si", 0.1667, 1.0, 0.1072], ["Si", 0.3333, 0.3333, 0.1072], ["Si", 0.5, 0.6667, 0.1072], ["Si", 0.5, 0.1667, 0.1072], ["Si", 0.6667, 0.5, 0.1072], ["Si", 0.8333, 0.8333, 0.1072], ["Si", 0.6667, 1.0, 0.1072], ["Si", 0.8333, 0.3333, 0.1072], ["Si", 0.0, 0.6667, 0.1072], ["Si", 0.0, 0.1667, 0.1072], ["C", 0.1667, 0.6667, 0.1207], ["C", 0.3333, 0.0, 0.1207], ["C", 0.1667, 0.1667, 0.1207], ["C", 0.3333, 0.5, 0.1207], ["C", 0.5, 0.8333, 0.1207], ["C", 0.5, 0.3333, 0.1207], ["C", 0.6667, 0.6667, 0.1207], ["C", 0.8333, 0.0, 0.1207], ["C", 0.6667, 0.1667, 0.1207], ["C", 0.8333, 0.5, 0.1207], ["C", 0.0, 0.8333, 0.1207], ["C", 0.0, 0.3333, 0.1207], ["Si", 0.1667, 0.6667, 0.1609], ["Si", 0.3333, 0.0, 0.1609], ["Si", 0.1667, 0.1667, 0.1609], ["Si", 0.3333, 0.5, 0.1609], ["Si", 0.5, 0.8333, 0.1609], ["Si", 0.5, 0.3333, 0.1609], ["Si", 0.6667, 0.6667, 0.1609], ["Si", 0.8333, 0.0, 0.1609], ["Si", 0.6667, 0.1667, 0.1609], ["Si", 0.8333, 0.5, 0.1609], ["Si", 0.0, 0.8333, 0.1609], ["Si", 0.0, 0.3333, 0.1609], ["C", 1.0, 0.5, 0.1742], ["C", 0.1667, 0.8333, 0.1742], ["C", 0.0, 0.0, 0.1742], ["C", 0.1667, 0.3333, 0.1742], ["C", 0.3333, 0.6667, 0.1742], ["C", 0.3333, 0.1667, 0.1742], ["C", 0.5, 0.5, 0.1742], ["C", 0.6667, 0.8333, 0.1742], ["C", 0.5, 1.0, 0.1742], ["C", 0.6667, 0.3333, 0.1742], ["C", 0.8333, 0.6667, 0.1742], ["C", 0.8333, 0.1667, 0.1742], ["Si", 1.0, 0.5, 0.2145], ["Si", 0.1667, 0.8333, 0.2145], ["Si", 0.0, 0.0, 0.2145], ["Si", 0.1667, 0.3333, 0.2145], ["Si", 0.3333, 0.6667, 0.2145], ["Si", 0.3333, 0.1667, 0.2145], ["Si", 0.5, 0.5, 0.2145], ["Si", 0.6667, 0.8333, 0.2145], ["Si", 0.5, 1.0, 0.2145], ["Si", 0.6667, 0.3333, 0.2145], ["Si", 0.8333, 0.6667, 0.2145], ["Si", 0.8333, 0.1667, 0.2145], ["C", 0.1667, 0.6667, 0.2279], ["C", 0.3333, 0.0, 0.2279], ["C", 0.1667, 0.1667, 0.2279], ["C", 0.3333, 0.5, 0.2279], ["C", 0.5, 0.8333, 0.2279], ["C", 0.5, 0.3333, 0.2279], ["C", 0.6667, 0.6667, 0.2279], ["C", 0.8333, 0.0, 0.2279], ["C", 0.6667, 0.1667, 0.2279], ["C", 0.8333, 0.5, 0.2279], ["C", 0.0, 0.8333, 0.2279], ["C", 0.0, 0.3333, 0.2279], ["H", 0.1667, 0.6667, 0.2507], ["H", 0.3333, 0.0, 0.2507], ["H", 0.1667, 0.1667, 0.2507], ["H", 0.3333, 0.5, 0.2507], ["H", 0.5, 0.8333, 0.2507], ["H", 0.5, 0.3333, 0.2507], ["H", 0.6667, 0.6667, 0.2507], ["H", 0.8333, 0.0, 0.2507], ["H", 0.6667, 0.1667, 0.2507], ["H", 0.8333, 0.5, 0.2507], ["H", 0.0, 0.8333, 0.2507], ["H", 0.0, 0.3333, 0.2507], ["Zn", 0.6051, 0.9662, 0.6465], ["O", 0.8493, 0.8941, 0.7486], ["O", 0.456, 0.4375, 0.7324], ["Si", 0.8008, 0.79, 0.8336], ["O", 0.5228, 0.7617, 0.6618], ["O", 0.6968, 0.136, 0.6722], ["O", 0.1077, 0.2306, 0.8312], ["O", 0.5026, 0.9953, 0.618], ["O", 0.8595, 0.9139, 0.808], ["Zn", 0.1467, 0.7484, 0.7199], ["O", 0.3566, 0.2675, 0.8458], ["O", 0.3509, 0.9775, 0.8563], ["Zn", 0.5315, 0.4411, 0.6923], ["Zn", 0.1823, 0.294, 0.6822], ["Zn", 0.3734, 0.6995, 0.6899], ["Zn", 0.8763, 0.1848, 0.697], ["O", 0.8633, 0.8585, 0.864], ["O", 0.8182, 0.6577, 0.6183], ["O", 0.4424, 0.102, 0.6675], ["Si", 0.4734, 0.6662, 0.8177], ["Si", 0.125, 0.7482, 0.7843], ["Zn", 0.7185, 0.8946, 0.7763], ["Zn", 0.5104, 0.3648, 0.7652], ["O", 0.1568, 0.4215, 0.8683], ["O", 0.498, 0.3399, 0.919], ["O", 0.5132, 0.0088, 0.9648], ["Zn", 0.0509, 0.5484, 0.6793], ["O", 0.523, 0.7294, 0.7859], ["O", 0.1394, 0.8371, 0.6192], ["O", 0.6352, 0.3311, 0.966], ["O", 0.1722, 0.8616, 0.9651], ["O", 0.8577, 0.6722, 0.8281], ["O", 0.0055, 0.4775, 0.6172], ["Si", 0.4938, 0.338, 0.9534], ["O", 0.8945, 0.1752, 0.8653], ["O", 0.146, 0.3294, 0.6183], ["O", 0.3558, 0.6698, 0.6176], ["Zn", 0.1007, 0.1101, 0.9276], ["O", 0.2075, 0.5727, 0.9133], ["Si", 0.652, 0.1395, 0.7455], ["O", 0.2098, 0.8133, 0.8134], ["O", 0.9854, 0.2914, 0.92], ["O", 0.0036, 0.9901, 0.6177], ["O", 0.3229, 0.6706, 0.9644], ["O", 0.7554, 0.7555, 0.9209], ["O", 0.7991, 0.6125, 0.7524], ["O", 0.6386, 0.2805, 0.7549], ["Si", 0.3015, 0.8234, 0.8425], ["O", 0.3596, 0.2969, 0.6701], ["Zn", 0.8094, 0.5471, 0.7923], ["Si", 0.8111, 0.6393, 0.6534], ["Si", 0.5053, 0.6846, 0.6313], ["O", 0.1936, 0.6948, 0.8641], ["O", 0.177, 0.0231, 0.6612], ["O", 0.9983, 0.4768, 0.9649], ["O", 0.7782, 0.5233, 0.9191], ["O", 0.3058, 0.8376, 0.9221], ["Zn", 0.436, 0.8093, 0.7596], ["O", 0.9376, 0.8094, 0.6609], ["O", 0.8438, 0.1954, 0.9666], ["O", 0.2274, 0.4517, 0.7553], ["Zn", 0.2738, 0.0892, 0.8742], ["Zn", 0.7511, 0.342, 0.653], ["O", 0.0161, 0.7675, 0.9198], ["O", 0.3391, 0.1691, 0.6193], ["Si", 0.3343, 0.7069, 0.9307], ["O", 0.6454, 0.3296, 0.6949], ["O", 0.6625, 0.8334, 0.9657], ["Si", 0.2775, 0.3085, 0.8202], ["Zn", 0.8531, 0.2862, 0.8915], ["Si", 0.0705, 0.2468, 0.8645], ["Zn", 0.8303, 0.9885, 0.8833], ["O", 0.6734, 0.2411, 0.9082], ["O", 0.6135, 0.0043, 0.7665], ["O", 0.0082, 0.5738, 0.785], ["O", 0.5019, 0.4855, 0.9658], ["O", 0.2378, 0.7769, 0.758], ["O", 0.0351, 0.8349, 0.7762], ["Zn", 0.9992, 0.9522, 0.6969], ["Si", 0.5719, 0.155, 0.6901], ["O", 0.6225, 0.6981, 0.834], ["O", 0.8579, 0.19, 0.6183], ["O", 0.9928, 0.5248, 0.7211], ["O", 0.0075, 0.1227, 0.6888], ["O", 0.0117, 0.8204, 0.7206], ["Zn", 0.0606, 0.0433, 0.7967], ["Si", 0.0645, 0.9098, 0.6381], ["O", 0.4405, 0.6908, 0.7287], ["O", 0.2187, 0.7329, 0.6843], ["O", 0.115, 0.1551, 0.8862], ["O", 0.6634, 0.5965, 0.6688], ["Si", 0.9975, 0.3317, 0.9523], ["O", 0.5007, 0.5372, 0.6192], ["Zn", 0.877, 0.5829, 0.8611], ["O", 0.3475, 0.1993, 0.9659], ["Si", 0.8513, 0.6847, 0.9317], ["O", 0.6691, 0.4265, 0.8705], ["O", 0.0028, 0.3515, 0.6646], ["O", 0.2837, 0.4791, 0.6984], ["Si", 0.1837, 0.879, 0.9307], ["O", 0.36, 0.4879, 0.8176], ["O", 0.251, 0.211, 0.7915], ["Si", 0.1338, 0.5476, 0.8821], ["Zn", 0.5565, 0.3774, 0.8374], ["Zn", 0.0733, 0.4845, 0.7539], ["O", 0.61, 0.4265, 0.8002], ["O", 0.0064, 0.0174, 0.9624], ["Si", 0.3506, 0.5121, 0.7312], ["O", 0.8427, 0.6739, 0.9658], ["O", 0.4143, 0.7657, 0.8331], ["O", 0.2287, 0.0327, 0.916], ["O", 0.8148, 0.2144, 0.7324], ["Si", 0.0051, 0.3351, 0.6306], ["Si", 0.6521, 0.3804, 0.9037], ["Si", 0.6577, 0.8244, 0.9315], ["O", 0.4914, 0.7345, 0.9205], ["Si", 0.9115, 0.7855, 0.7493], ["O", 0.5301, 0.061, 0.719], ["Si", 0.3393, 0.1564, 0.6536], ["Zn", 0.6596, 0.1075, 0.9381], ["O", 0.9603, 0.4911, 0.881], ["Zn", 0.79, 0.4386, 0.7296], ["O", 0.6593, 0.3317, 0.6192], ["O", 0.8789, 0.5398, 0.6628], ["O", 0.7276, 0.9848, 0.9171], ["O", 0.1402, 0.3315, 0.9659], ["O", 0.6525, 0.8236, 0.6166]]}, "structure_after_r2scan": {"lattice_angstrom": [[9.228, 5.328, 0.0], [-9.228, 5.328, 0.0], [0.0, 0.0, 46.956]], "sites_fractional": [["Si", 0.0012, 0.497, 0.5827], ["Si", 0.1637, 0.8328, 0.5838], ["Si", 0.0004, 0.9965, 0.5832], ["Si", 0.1672, 0.3313, 0.5824], ["Si", 0.3357, 0.667, 0.5828], ["Si", 0.3368, 0.1658, 0.5846], ["Si", 0.5, 0.5031, 0.5842], ["Si", 0.6664, 0.8326, 0.5817], ["Si", 0.5015, 0.9979, 0.5843], ["Si", 0.666, 0.331, 0.5853], ["Si", 0.8301, 0.6615, 0.5838], ["Si", 0.8349, 0.1685, 0.5828], ["C", 0.1675, 0.6673, 0.5713], ["C", 0.3332, 0.9985, 0.571], ["C", 0.1684, 0.1645, 0.571], ["C", 0.3326, 0.4982, 0.57], ["C", 0.5004, 0.8326, 0.569], ["C", 0.5004, 0.335, 0.5716], ["C", 0.6672, 0.6655, 0.5698], ["C", 0.8349, 0.0005, 0.571], ["C", 0.6675, 0.1662, 0.5705], ["C", 0.8339, 0.4976, 0.5708], ["C", 0.9969, 0.8295, 0.5699], ["C", 0.0014, 0.332, 0.5688], ["Si", 0.1669, 0.6671, 0.5303], ["Si", 0.3333, 0.9997, 0.5305], ["Si", 0.1673, 0.1662, 0.5302], ["Si", 0.3333, 0.4995, 0.5299], ["Si", 0.4998, 0.8333, 0.5296], ["Si", 0.5, 0.3338, 0.5307], ["Si", 0.6666, 0.666, 0.5299], ["Si", 0.8335, 0.0002, 0.53], ["Si", 0.6669, 0.1668, 0.5303], ["Si", 0.8332, 0.4993, 0.5304], ["Si", 0.9992, 0.8324, 0.53], ["Si", 0.9999, 0.333, 0.5293], ["C", 0.1667, 0.5, 0.5167], ["C", 0.3333, 0.8333, 0.5167], ["C", 0.1667, 1.0, 0.5167], ["C", 0.3333, 0.3333, 0.5167], ["C", 0.5, 0.6667, 0.5167], ["C", 0.5, 0.1667, 0.5167], ["C", 0.6667, 0.5, 0.5167], ["C", 0.8333, 0.8333, 0.5167], ["C", 0.6667, 1.0, 0.5167], ["C", 0.8333, 0.3333, 0.5167], ["C", 0.0, 0.6667, 0.5167], ["C", 0.0, 0.1667, 0.5167], ["Si", 0.1667, 0.5, 0.4764], ["Si", 0.3333, 0.8333, 0.4764], ["Si", 0.1667, 1.0, 0.4764], ["Si", 0.3333, 0.3333, 0.4764], ["Si", 0.5, 0.6667, 0.4764], ["Si", 0.5, 0.1667, 0.4764], ["Si", 0.6667, 0.5, 0.4764], ["Si", 0.8333, 0.8333, 0.4764], ["Si", 0.6667, 1.0, 0.4764], ["Si", 0.8333, 0.3333, 0.4764], ["Si", 0.0, 0.6667, 0.4764], ["Si", 0.0, 0.1667, 0.4764], ["C", 0.1667, 0.6667, 0.4629], ["C", 0.3333, 0.0, 0.4629], ["C", 0.1667, 0.1667, 0.4629], ["C", 0.3333, 0.5, 0.4629], ["C", 0.5, 0.8333, 0.4629], ["C", 0.5, 0.3333, 0.4629], ["C", 0.6667, 0.6667, 0.4629], ["C", 0.8333, 0.0, 0.4629], ["C", 0.6667, 0.1667, 0.4629], ["C", 0.8333, 0.5, 0.4629], ["C", 0.0, 0.8333, 0.4629], ["C", 0.0, 0.3333, 0.4629], ["Si", 0.1667, 0.6667, 0.4227], ["Si", 0.3333, 0.0, 0.4227], ["Si", 0.1667, 0.1667, 0.4227], ["Si", 0.3333, 0.5, 0.4227], ["Si", 0.5, 0.8333, 0.4227], ["Si", 0.5, 0.3333, 0.4227], ["Si", 0.6667, 0.6667, 0.4227], ["Si", 0.8333, 0.0, 0.4227], ["Si", 0.6667, 0.1667, 0.4227], ["Si", 0.8333, 0.5, 0.4227], ["Si", 0.0, 0.8333, 0.4227], ["Si", 0.0, 0.3333, 0.4227], ["C", 1.0, 0.5, 0.4095], ["C", 0.1667, 0.8333, 0.4095], ["C", 0.0, 0.0, 0.4095], ["C", 0.1667, 0.3333, 0.4095], ["C", 0.3333, 0.6667, 0.4095], ["C", 0.3333, 0.1667, 0.4095], ["C", 0.5, 0.5, 0.4095], ["C", 0.6667, 0.8333, 0.4095], ["C", 0.5, 1.0, 0.4095], ["C", 0.6667, 0.3333, 0.4095], ["C", 0.8333, 0.6667, 0.4095], ["C", 0.8333, 0.1667, 0.4095], ["Si", 1.0, 0.5, 0.3691], ["Si", 0.1667, 0.8333, 0.3691], ["Si", 0.0, 0.0, 0.3691], ["Si", 0.1667, 0.3333, 0.3691], ["Si", 0.3333, 0.6667, 0.3691], ["Si", 0.3333, 0.1667, 0.3691], ["Si", 0.5, 0.5, 0.3691], ["Si", 0.6667, 0.8333, 0.3691], ["Si", 0.5, 1.0, 0.3691], ["Si", 0.6667, 0.3333, 0.3691], ["Si", 0.8333, 0.6667, 0.3691], ["Si", 0.8333, 0.1667, 0.3691], ["C", 0.1667, 0.6667, 0.3557], ["C", 0.3333, 0.0, 0.3557], ["C", 0.1667, 0.1667, 0.3557], ["C", 0.3333, 0.5, 0.3557], ["C", 0.5, 0.8333, 0.3557], ["C", 0.5, 0.3333, 0.3557], ["C", 0.6667, 0.6667, 0.3557], ["C", 0.8333, 0.0, 0.3557], ["C", 0.6667, 0.1667, 0.3557], ["C", 0.8333, 0.5, 0.3557], ["C", 0.0, 0.8333, 0.3557], ["C", 0.0, 0.3333, 0.3557], ["H", 0.1667, 0.6667, 0.3329], ["H", 0.3333, 0.0, 0.3329], ["H", 0.1667, 0.1667, 0.3329], ["H", 0.3333, 0.5, 0.3329], ["H", 0.5, 0.8333, 0.3329], ["H", 0.5, 0.3333, 0.3329], ["H", 0.6667, 0.6667, 0.3329], ["H", 0.8333, 0.0, 0.3329], ["H", 0.6667, 0.1667, 0.3329], ["H", 0.8333, 0.5, 0.3329], ["H", 0.0, 0.8333, 0.3329], ["H", 0.0, 0.3333, 0.3329], ["Si", 0.9989, 0.4979, 0.0], ["Si", 0.1676, 0.8385, 0.9993], ["Si", 0.001, 0.0026, 0.9973], ["Si", 0.1631, 0.3323, 0.0006], ["Si", 0.3319, 0.668, 0.9994], ["Si", 0.3323, 0.1691, 0.001], ["Si", 0.4997, 0.5003, 0.001], ["Si", 0.665, 0.8332, 0.0003], ["Si", 0.5015, 0.0013, 0.9987], ["Si", 0.6624, 0.3327, 0.0012], ["Si", 0.8356, 0.6682, 0.0004], ["Si", 0.8318, 0.1685, 0.0019], ["C", 0.165, 0.6684, 0.0122], ["C", 0.3346, 0.0025, 0.0128], ["C", 0.1653, 0.1671, 0.0131], ["C", 0.332, 0.5008, 0.0126], ["C", 0.4984, 0.8331, 0.0131], ["C", 0.4984, 0.3343, 0.0149], ["C", 0.6673, 0.6673, 0.0131], ["C", 0.8331, 0.0005, 0.0125], ["C", 0.6654, 0.1678, 0.0137], ["C", 0.8326, 0.4994, 0.0129], ["C", 0.0005, 0.8363, 0.0128], ["C", 0.9995, 0.3339, 0.0148], ["Si", 0.1662, 0.6671, 0.0531], ["Si", 0.3337, 0.0004, 0.0532], ["Si", 0.166, 0.1662, 0.0534], ["Si", 0.333, 0.5, 0.0533], ["Si", 0.4994, 0.8333, 0.0533], ["Si", 0.4995, 0.3333, 0.0543], ["Si", 0.6667, 0.6667, 0.0535], ["Si", 0.8337, 0.9999, 0.0532], ["Si", 0.666, 0.1666, 0.0537], ["Si", 0.8333, 0.4996, 0.0535], ["Si", 0.0003, 0.8344, 0.0531], ["Si", 0.9999, 0.3335, 0.0542], ["C", 0.1667, 0.5, 0.0669], ["C", 0.3333, 0.8333, 0.0669], ["C", 0.1667, 1.0, 0.0669], ["C", 0.3333, 0.3333, 0.0669], ["C", 0.5, 0.6667, 0.0669], ["C", 0.5, 0.1667, 0.0669], ["C", 0.6667, 0.5, 0.0669], ["C", 0.8333, 0.8333, 0.0669], ["C", 0.6667, 1.0, 0.0669], ["C", 0.8333, 0.3333, 0.0669], ["C", 0.0, 0.6667, 0.0669], ["C", 0.0, 0.1667, 0.0669], ["Si", 0.1667, 0.5, 0.1072], ["Si", 0.3333, 0.8333, 0.1072], ["Si", 0.1667, 1.0, 0.1072], ["Si", 0.3333, 0.3333, 0.1072], ["Si", 0.5, 0.6667, 0.1072], ["Si", 0.5, 0.1667, 0.1072], ["Si", 0.6667, 0.5, 0.1072], ["Si", 0.8333, 0.8333, 0.1072], ["Si", 0.6667, 1.0, 0.1072], ["Si", 0.8333, 0.3333, 0.1072], ["Si", 0.0, 0.6667, 0.1072], ["Si", 0.0, 0.1667, 0.1072], ["C", 0.1667, 0.6667, 0.1207], ["C", 0.3333, 0.0, 0.1207], ["C", 0.1667, 0.1667, 0.1207], ["C", 0.3333, 0.5, 0.1207], ["C", 0.5, 0.8333, 0.1207], ["C", 0.5, 0.3333, 0.1207], ["C", 0.6667, 0.6667, 0.1207], ["C", 0.8333, 0.0, 0.1207], ["C", 0.6667, 0.1667, 0.1207], ["C", 0.8333, 0.5, 0.1207], ["C", 0.0, 0.8333, 0.1207], ["C", 0.0, 0.3333, 0.1207], ["Si", 0.1667, 0.6667, 0.1609], ["Si", 0.3333, 0.0, 0.1609], ["Si", 0.1667, 0.1667, 0.1609], ["Si", 0.3333, 0.5, 0.1609], ["Si", 0.5, 0.8333, 0.1609], ["Si", 0.5, 0.3333, 0.1609], ["Si", 0.6667, 0.6667, 0.1609], ["Si", 0.8333, 0.0, 0.1609], ["Si", 0.6667, 0.1667, 0.1609], ["Si", 0.8333, 0.5, 0.1609], ["Si", 0.0, 0.8333, 0.1609], ["Si", 0.0, 0.3333, 0.1609], ["C", 1.0, 0.5, 0.1742], ["C", 0.1667, 0.8333, 0.1742], ["C", 0.0, 0.0, 0.1742], ["C", 0.1667, 0.3333, 0.1742], ["C", 0.3333, 0.6667, 0.1742], ["C", 0.3333, 0.1667, 0.1742], ["C", 0.5, 0.5, 0.1742], ["C", 0.6667, 0.8333, 0.1742], ["C", 0.5, 1.0, 0.1742], ["C", 0.6667, 0.3333, 0.1742], ["C", 0.8333, 0.6667, 0.1742], ["C", 0.8333, 0.1667, 0.1742], ["Si", 1.0, 0.5, 0.2145], ["Si", 0.1667, 0.8333, 0.2145], ["Si", 0.0, 0.0, 0.2145], ["Si", 0.1667, 0.3333, 0.2145], ["Si", 0.3333, 0.6667, 0.2145], ["Si", 0.3333, 0.1667, 0.2145], ["Si", 0.5, 0.5, 0.2145], ["Si", 0.6667, 0.8333, 0.2145], ["Si", 0.5, 1.0, 0.2145], ["Si", 0.6667, 0.3333, 0.2145], ["Si", 0.8333, 0.6667, 0.2145], ["Si", 0.8333, 0.1667, 0.2145], ["C", 0.1667, 0.6667, 0.2279], ["C", 0.3333, 0.0, 0.2279], ["C", 0.1667, 0.1667, 0.2279], ["C", 0.3333, 0.5, 0.2279], ["C", 0.5, 0.8333, 0.2279], ["C", 0.5, 0.3333, 0.2279], ["C", 0.6667, 0.6667, 0.2279], ["C", 0.8333, 0.0, 0.2279], ["C", 0.6667, 0.1667, 0.2279], ["C", 0.8333, 0.5, 0.2279], ["C", 0.0, 0.8333, 0.2279], ["C", 0.0, 0.3333, 0.2279], ["H", 0.1667, 0.6667, 0.2507], ["H", 0.3333, 0.0, 0.2507], ["H", 0.1667, 0.1667, 0.2507], ["H", 0.3333, 0.5, 0.2507], ["H", 0.5, 0.8333, 0.2507], ["H", 0.5, 0.3333, 0.2507], ["H", 0.6667, 0.6667, 0.2507], ["H", 0.8333, 0.0, 0.2507], ["H", 0.6667, 0.1667, 0.2507], ["H", 0.8333, 0.5, 0.2507], ["H", 0.0, 0.8333, 0.2507], ["H", 0.0, 0.3333, 0.2507], ["Zn", 0.5994, 0.9586, 0.6466], ["O", 0.8694, 0.886, 0.7543], ["O", 0.4632, 0.4213, 0.7331], ["Si", 0.8001, 0.7591, 0.8357], ["O", 0.5218, 0.7548, 0.6622], ["O", 0.7014, 0.1328, 0.672], ["O", 0.1073, 0.1975, 0.8348], ["O", 0.5036, 0.9946, 0.6181], ["O", 0.8529, 0.8856, 0.8111], ["Zn", 0.1507, 0.7298, 0.7218], ["O", 0.3587, 0.2258, 0.8472], ["O", 0.3743, 0.9441, 0.8568], ["Zn", 0.5353, 0.4317, 0.6921], ["Zn", 0.1836, 0.2834, 0.6821], ["Zn", 0.3781, 0.6847, 0.6916], ["Zn", 0.8792, 0.1702, 0.6964], ["O", 0.8574, 0.8224, 0.8666], ["O", 0.8204, 0.6532, 0.6186], ["O", 0.4465, 0.0963, 0.6684], ["Si", 0.4732, 0.624, 0.8192], ["Si", 0.1313, 0.7205, 0.7859], ["Zn", 0.718, 0.8697, 0.7793], ["Zn", 0.5279, 0.3551, 0.7649], ["O", 0.1516, 0.396, 0.8693], ["O", 0.4985, 0.3366, 0.9193], ["O", 0.5109, 0.0041, 0.9647], ["Zn", 0.0502, 0.5378, 0.6797], ["O", 0.5228, 0.6984, 0.7879], ["O", 0.141, 0.8325, 0.6189], ["O", 0.6335, 0.327, 0.9662], ["O", 0.1755, 0.8566, 0.9649], ["O", 0.8668, 0.6507, 0.8291], ["O", 0.0086, 0.4745, 0.6175], ["Si", 0.4929, 0.3346, 0.9537], ["O", 0.8834, 0.1507, 0.8644], ["O", 0.15, 0.3273, 0.6179], ["O", 0.3569, 0.6688, 0.6176], ["Zn", 0.113, 0.0978, 0.9299], ["O", 0.2098, 0.5505, 0.9145], ["Si", 0.6595, 0.1188, 0.746], ["O", 0.2195, 0.7792, 0.8147], ["O", 0.9762, 0.2899, 0.9198], ["O", 0.004, 0.9846, 0.6183], ["O", 0.3243, 0.6622, 0.9648], ["O", 0.7576, 0.7471, 0.9218], ["O", 0.8072, 0.5975, 0.7533], ["O", 0.6493, 0.2611, 0.756], ["Si", 0.3075, 0.7852, 0.844], ["O", 0.3629, 0.2888, 0.6701], ["Zn", 0.8171, 0.5244, 0.7939], ["Si", 0.8134, 0.6297, 0.6533], ["Si", 0.5049, 0.6812, 0.6312], ["O", 0.191, 0.6675, 0.8659], ["O", 0.1804, 0.0145, 0.6613], ["O", 0.9973, 0.4729, 0.9651], ["O", 0.7806, 0.5148, 0.9189], ["O", 0.3026, 0.8171, 0.9217], ["Zn", 0.4393, 0.7842, 0.7619], ["O", 0.943, 0.7987, 0.6614], ["O", 0.8423, 0.1906, 0.9666], ["O", 0.2332, 0.4344, 0.756], ["Zn", 0.3077, 0.0592, 0.8748], ["Zn", 0.755, 0.328, 0.6511], ["O", 0.0176, 0.7581, 0.9201], ["O", 0.3392, 0.1625, 0.6194], ["Si", 0.3349, 0.6897, 0.931], ["O", 0.6474, 0.321, 0.697], ["O", 0.6611, 0.8271, 0.9659], ["Si", 0.2715, 0.2636, 0.8225], ["Zn", 0.8367, 0.2575, 0.8903], ["Si", 0.0589, 0.2213, 0.8663], ["Zn", 0.8493, 0.9716, 0.8859], ["O", 0.6643, 0.2267, 0.9086], ["O", 0.6173, 0.9805, 0.7667], ["O", 0.0115, 0.5473, 0.7854], ["O", 0.5008, 0.4818, 0.9658], ["O", 0.2433, 0.7536, 0.7593], ["O", 0.0431, 0.8095, 0.7785], ["Zn", 0.0136, 0.9415, 0.6973], ["Si", 0.5767, 0.1488, 0.691], ["O", 0.6221, 0.6541, 0.8351], ["O", 0.8602, 0.1896, 0.6184], ["O", 0.9948, 0.5062, 0.7217], ["O", 0.0127, 0.1092, 0.6898], ["O", 0.0226, 0.8118, 0.7226], ["Zn", 0.0485, 0.0034, 0.7962], ["Si", 0.0656, 0.9029, 0.6381], ["O", 0.4499, 0.6742, 0.73], ["O", 0.2223, 0.7172, 0.6861], ["O", 0.0821, 0.125, 0.8904], ["O", 0.6676, 0.5898, 0.6693], ["Si", 0.9944, 0.3274, 0.9521], ["O", 0.501, 0.5347, 0.6192], ["Zn", 0.8796, 0.5703, 0.864], ["O", 0.3447, 0.1955, 0.9657], ["Si", 0.8528, 0.6751, 0.9322], ["O", 0.6682, 0.4145, 0.871], ["O", 0.0103, 0.3429, 0.6646], ["O", 0.2916, 0.4654, 0.6993], ["Si", 0.1865, 0.8649, 0.9306], ["O", 0.3644, 0.4446, 0.8189], ["O", 0.238, 0.1676, 0.7936], ["Si", 0.1276, 0.5194, 0.8841], ["Zn", 0.5567, 0.3685, 0.8378], ["Zn", 0.0733, 0.4581, 0.7537], ["O", 0.6163, 0.4075, 0.8005], ["O", 0.0076, 0.0089, 0.963], ["Si", 0.3575, 0.4953, 0.7321], ["O", 0.8442, 0.665, 0.966], ["O", 0.4093, 0.7146, 0.8358], ["O", 0.2382, 0.0185, 0.9145], ["O", 0.8219, 0.1906, 0.733], ["Si", 0.0102, 0.3321, 0.6303], ["Si", 0.6509, 0.3706, 0.9043], ["Si", 0.6582, 0.8149, 0.9319], ["O", 0.4925, 0.7202, 0.9207], ["Si", 0.9225, 0.7702, 0.7514], ["O", 0.5389, 0.0486, 0.719], ["Si", 0.3428, 0.1486, 0.6535], ["Zn", 0.6621, 0.0963, 0.9387], ["O", 0.9558, 0.4676, 0.8819], ["Zn", 0.7935, 0.4238, 0.7304], ["O", 0.6571, 0.3287, 0.6192], ["O", 0.8771, 0.5256, 0.6628], ["O", 0.7283, 0.9737, 0.9172], ["O", 0.136, 0.3247, 0.9656], ["O", 0.6517, 0.8216, 0.6169]]}, "definitions": "The barrier for holes is the channel's valence edge less the insulator's, and that for electrons is the insulator's conduction edge less the channel's. By our own rule, the glass's valence edge passes over one filled level for every 20 anions, which in oxides usually puts it 0.2 to 0.7 eV under the highest, and with nitrogen can put it further. Its conduction edge passes over up to as many empty levels that are spread over fewer than ten atoms.", "run_times": ["r²SCAN and HSE06 on the channel's crystal (8 atoms): 8 s on 16 vCPUs (Intel Xeon).", "melt, quench and vibrations of the glass with PET-MAD, 6 runs (125 atoms): 3,108 to 3,259 s each on 4 vCPUs (AMD EPYC).", "r²SCAN relaxation of the glass in the DFT code, 6 runs (125 atoms): 172 to 608 s each on 16 vCPUs (AMD EPYC, Intel Xeon).", "levels of the glass in the DFT code, once with HSE06 and twice with dielectric-dependent PBE0, 6 runs (125 atoms): 510 to 662 s each on 16 vCPUs (AMD EPYC, Intel Xeon).", "melt and quench of the insulator on the channel with PET-MAD, 10 runs (295 atoms): 763 to 2,133 s each on 16 vCPUs (AMD EPYC, Intel Xeon).", "r²SCAN relaxation of the stack in the DFT code, 10 runs (391 atoms): 216 to 434 s each on 16 vCPUs (Intel Xeon)."]}